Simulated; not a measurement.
{"series": "Ions by the loss of H from SiH(NH2)ₙ, in the gas", "what_changes": "the number of NH2 ligands, n", "about": "These values are gathered from the members' own records, and the series may have further members that aren't given here. A pair of members is compared in the methods that have both. The methods disagree on it if two put it in opposite orders, each by more than any stated margin, and it's otherwise too close to tell if one is within that margin. Signs are counted likewise. A percentage is null where the mean size is within the margin. Agreement between methods doesn't show that they're right.", "quantities": [{"quantity": "the threshold at 0 K of dissociative attachment, with the electron on what is lost, in eV", "methods_and_checks": ["A threshold is the least energy that an electron has to bring for the parts at rest, with no barrier or resonance calculated, and a negative one means that the step gives out energy. Single points in PySCF, in a triple-zeta basis with diffuse functions (quadruple zeta for CCSD(T)), on ωB97X-D3(BJ) structures, with a shared spin–orbit shift and, unless the value is vertical, zero-point energy. A member may never have been made. Each ion has the lowest form that any start reached. Other isomers weren't searched for, and may lie lower. Thresholds of attachment aren't checked against measurements."], "members": [{"member": "e⁻ + SiH → Si + H⁻", "ωB97M-V": 2.33, "PBE0-D3(BJ)": 2.39, "r²SCAN-D4": 2.32, "B2GP-PLYP-D3(BJ)": 2.48, "CCSD(T)": 2.33}, {"member": "e⁻ + SiH(NH2) → Si(NH2) + H⁻", "ωB97M-V": 2.48, "PBE0-D3(BJ)": 2.45, "r²SCAN-D4": 2.38, "B2GP-PLYP-D3(BJ)": 2.6, "CCSD(T)": 2.48}, {"member": "e⁻ + SiH(NH2)2 → Si(NH2)2 + H⁻", "ωB97M-V": 0.8, "PBE0-D3(BJ)": 1.19, "r²SCAN-D4": 1.22, "B2GP-PLYP-D3(BJ)": 1.18, "CCSD(T)": 0.96}, {"member": "e⁻ + SiH(NH2)3 → Si(NH2)3 + H⁻", "ωB97M-V": 3.33, "PBE0-D3(BJ)": 3.24, "r²SCAN-D4": 3.14, "B2GP-PLYP-D3(BJ)": 3.46, "CCSD(T)": 3.36}], "agreement": {"margin": 0.05, "all methods": {"on_each_member's_sign": {"agree": 4, "disagree": 0}, "on_each_pair's_order": {"agree": 6, "disagree": 0}}, "PBE0-D3(BJ) against ωB97M-V": {"on_each_member's_sign": {"agree": 4, "disagree": 0}, "on_each_pair's_order": {"agree": 6, "disagree": 0}, "mean_difference": 0.0825, "mean_absolute_difference_as_percent_of_the_mean_size": 6.4, "mean_absolute_difference_in_changes_between_members_as_percent_of_their_mean_size": 19.8}, "r²SCAN-D4 against ωB97M-V": {"on_each_member's_sign": {"agree": 4, "disagree": 0}, "on_each_pair's_order": {"agree": 6, "disagree": 0}, "mean_difference": 0.03, "mean_absolute_difference_as_percent_of_the_mean_size": 8.1, "mean_absolute_difference_in_changes_between_members_as_percent_of_their_mean_size": 24.8}, "B2GP-PLYP-D3(BJ) against ωB97M-V": {"on_each_member's_sign": {"agree": 4, "disagree": 0}, "on_each_pair's_order": {"agree": 6, "disagree": 0}, "mean_difference": 0.195, "mean_absolute_difference_as_percent_of_the_mean_size": 8.7, "mean_absolute_difference_in_changes_between_members_as_percent_of_their_mean_size": 10.3}, "CCSD(T) against ωB97M-V": {"on_each_member's_sign": {"agree": 4, "disagree": 0}, "on_each_pair's_order": {"agree": 6, "disagree": 0}, "mean_difference": 0.0475, "mean_absolute_difference_as_percent_of_the_mean_size": 2.1, "mean_absolute_difference_in_changes_between_members_as_percent_of_their_mean_size": 6.6}}}, {"quantity": "the threshold at 0 K of dissociative ionisation, in eV", "methods_and_checks": ["A threshold is the least energy that an electron has to bring for the parts at rest, with no barrier or resonance calculated, and a negative one means that the step gives out energy. Single points in PySCF, in a triple-zeta basis with diffuse functions (quadruple zeta for CCSD(T)), on ωB97X-D3(BJ) structures, with a shared spin–orbit shift and, unless the value is vertical, zero-point energy. A member may never have been made. Each ion has the lowest form that any start reached. Other isomers weren't searched for, and may lie lower. The check that follows covers only the members that are marked as within it. On 16 measured thresholds of dissociative ionisation (of halomethanes, three hydrides and three carbonyls), ωB97M-V is off by a mean of 0.25 eV (2.1%), which passes the limit of 3% that was set beforehand, as do its trends."], "members": [{"member": "e⁻ + SiH → Si⁺ + H + 2 e⁻", "ωB97M-V": 10.99, "PBE0-D3(BJ)": 11.17, "r²SCAN-D4": 11.3, "B2GP-PLYP-D3(BJ)": 10.99, "CCSD(T)": 11.16}, {"member": "e⁻ + SiH(NH2) → Si(NH2)⁺ + H + 2 e⁻", "ωB97M-V": 9.87, "PBE0-D3(BJ)": 10.0, "r²SCAN-D4": 10.08, "B2GP-PLYP-D3(BJ)": 9.9, "CCSD(T)": 10.03}, {"member": "e⁻ + SiH(NH2)2 → Si(NH2)2⁺ + H + 2 e⁻", "ωB97M-V": 9.85, "PBE0-D3(BJ)": 9.86, "r²SCAN-D4": 9.87, "B2GP-PLYP-D3(BJ)": 9.83, "CCSD(T)": 9.96}, {"member": "e⁻ + SiH(NH2)3 → Si(NH2)3⁺ + H + 2 e⁻", "ωB97M-V": 9.31, "PBE0-D3(BJ)": 9.25, "r²SCAN-D4": 9.29, "B2GP-PLYP-D3(BJ)": 9.27, "CCSD(T)": 9.42}], "agreement": {"margin": 0.05, "all methods": {"on_each_member's_sign": {"agree": 4, "disagree": 0}, "on_each_pair's_order": {"agree": 5, "disagree": 0, "too_close_to_tell": 1}}, "PBE0-D3(BJ) against ωB97M-V": {"on_each_member's_sign": {"agree": 4, "disagree": 0}, "on_each_pair's_order": {"agree": 5, "disagree": 0, "too_close_to_tell": 1}, "mean_difference": 0.065, "mean_absolute_difference_as_percent_of_the_mean_size": 0.9, "mean_absolute_difference_in_changes_between_members_as_percent_of_their_mean_size": 16.6}, "r²SCAN-D4 against ωB97M-V": {"on_each_member's_sign": {"agree": 4, "disagree": 0}, "on_each_pair's_order": {"agree": 5, "disagree": 0, "too_close_to_tell": 1}, "mean_difference": 0.13, "mean_absolute_difference_as_percent_of_the_mean_size": 1.4, "mean_absolute_difference_in_changes_between_members_as_percent_of_their_mean_size": 23.3}, "B2GP-PLYP-D3(BJ) against ωB97M-V": {"on_each_member's_sign": {"agree": 4, "disagree": 0}, "on_each_pair's_order": {"agree": 5, "disagree": 0, "too_close_to_tell": 1}, "mean_difference": -0.0075, "mean_absolute_difference_as_percent_of_the_mean_size": 0.2, "mean_absolute_difference_in_changes_between_members_as_percent_of_their_mean_size": 4.5}, "CCSD(T) against ωB97M-V": {"on_each_member's_sign": {"agree": 4, "disagree": 0}, "on_each_pair's_order": {"agree": 5, "disagree": 0, "too_close_to_tell": 1}, "mean_difference": 0.138, "mean_absolute_difference_as_percent_of_the_mean_size": 1.4, "mean_absolute_difference_in_changes_between_members_as_percent_of_their_mean_size": 4.5}}}, {"quantity": "the threshold at 0 K of dissociative attachment, with the electron on what remains, in eV", "methods_and_checks": ["A threshold is the least energy that an electron has to bring for the parts at rest, with no barrier or resonance calculated, and a negative one means that the step gives out energy. Single points in PySCF, in a triple-zeta basis with diffuse functions (quadruple zeta for CCSD(T)), on ωB97X-D3(BJ) structures, with a shared spin–orbit shift and, unless the value is vertical, zero-point energy. A member may never have been made. Each ion has the lowest form that any start reached. Other isomers weren't searched for, and may lie lower. Thresholds of attachment aren't checked against measurements."], "members": [{"member": "e⁻ + SiH → Si⁻ + H", "ωB97M-V": 1.82, "PBE0-D3(BJ)": 1.53, "r²SCAN-D4": 1.48, "B2GP-PLYP-D3(BJ)": 1.73, "CCSD(T)": 1.64}, {"member": "e⁻ + SiH(NH2) → Si(NH2)⁻ + H", "note": "The singlet of Si(NH2)⁻ lies too close to its triplet to be sure of its spin.", "ωB97M-V": 3.32, "PBE0-D3(BJ)": 2.93, "r²SCAN-D4": 2.89, "B2GP-PLYP-D3(BJ)": 3.16, "CCSD(T)": 3.17}, {"member": "e⁻ + SiH(NH2)3 → Si(NH2)3⁻ + H", "ωB97M-V": 3.28, "PBE0-D3(BJ)": 3.22, "r²SCAN-D4": 3.27, "B2GP-PLYP-D3(BJ)": 3.31, "CCSD(T)": 3.27}], "agreement": {"margin": 0.05, "all methods": {"on_each_member's_sign": {"agree": 3, "disagree": 0}, "on_each_pair's_order": {"agree": 2, "disagree": 0, "too_close_to_tell": 1}}, "PBE0-D3(BJ) against ωB97M-V": {"on_each_member's_sign": {"agree": 3, "disagree": 0}, "on_each_pair's_order": {"agree": 2, "disagree": 0, "too_close_to_tell": 1}, "mean_difference": -0.247, "mean_absolute_difference_as_percent_of_the_mean_size": 8.8, "mean_absolute_difference_in_changes_between_members_as_percent_of_their_mean_size": 22.0}, "r²SCAN-D4 against ωB97M-V": {"on_each_member's_sign": {"agree": 3, "disagree": 0}, "on_each_pair's_order": {"agree": 2, "disagree": 0, "too_close_to_tell": 1}, "mean_difference": -0.26, "mean_absolute_difference_as_percent_of_the_mean_size": 9.3, "mean_absolute_difference_in_changes_between_members_as_percent_of_their_mean_size": 28.0}, "B2GP-PLYP-D3(BJ) against ωB97M-V": {"on_each_member's_sign": {"agree": 3, "disagree": 0}, "on_each_pair's_order": {"agree": 2, "disagree": 0, "too_close_to_tell": 1}, "mean_difference": -0.0733, "mean_absolute_difference_as_percent_of_the_mean_size": 3.3, "mean_absolute_difference_in_changes_between_members_as_percent_of_their_mean_size": 12.7}, "CCSD(T) against ωB97M-V": {"on_each_member's_sign": {"agree": 3, "disagree": 0}, "on_each_pair's_order": {"agree": 2, "disagree": 0, "too_close_to_tell": 1}, "mean_difference": -0.113, "mean_absolute_difference_as_percent_of_the_mean_size": 4.0, "mean_absolute_difference_in_changes_between_members_as_percent_of_their_mean_size": 11.3}}}]}